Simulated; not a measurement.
{"formula": "Mn2RhO6", "space_group": "P-31m", "property": "one free layer's structure and bands, and the energy to peel it off the crystal", "method": {"name": "r²SCAN+U+rVV10 (U = 1.7 eV on Mn), with HSE06 for the gap that is marked so", "program": "dft", "known_error": "Layers with moments or a Hubbard U are all but untested against measurement, and in our tests of r²SCAN+rVV10 on others its exfoliation energies lay within the wide scatter of measurements for three crystals and 35% under the one measurement for a fourth, the gaps of 11 monolayers were on average a fifth narrower than tunnelling spectra give on a substrate (which itself narrows them), and the ionisation energies of three dichalcogenides were within 0.15 eV of the usual values on a substrate, so that with the narrow gaps their affinities came out 0.4 to 0.6 eV too large, while wide-gap BN's ionisation energy was 1.5 eV too small. Those tests were all without HSE06."}, "notes": ["The layer's gap and levels depend on the Hubbard U, and on the program: in our tests on three such layers, two programs' gaps differed by 0.03 to 0.5 eV.", "The layer's values leave out spin–orbit coupling.", "The free layer keeps the order of spins that it has within the crystal, and no other was tried.", "The shortest contact between the crystal's layers is O–O.", "The layer was relaxed with about 14 Å of vacuum between its images, keeping its symmetry, and wasn't tested for distortions or unstable vibrations. Its cell is converged to about 0.3% by its stress, with any steps made between relaxations in fixed cells.", "The space group and the ground state are the bulk crystal's, as are the sizes of the errors in the later notes, though their warnings about the method hold for the layer too.", "The remaining notes are on the crystal's structure and ground state.", "r²SCAN+U+rVV10 can choose the wrong magnetic order, or give one to a crystal that really has none."], "caution": "Some of these results are doubtful; see the notes after them.", "structure": {"free_layer": {"layer_group_in_its_standard_setting": "p-31m", "cell": {"a": 5.052, "b": 5.052, "gamma": 120.0}, "columns": ["element", "x", "y", "height_Å", "moment_within_its_sphere_μB"], "atoms": [["Mn", 0.3333, 0.6667, 0.0, 2.7], ["Mn", 0.6667, 0.3333, 0.0, 2.7], ["Rh", 0.0, 0.0, 0.0, -0.53], ["O", 0.0, 0.345, -0.958, -0.08], ["O", 0.345, 0.0, -0.958, -0.08], ["O", 0.655, 0.655, -0.958, -0.08], ["O", 0.0, 0.655, 0.958, -0.08], ["O", 0.345, 0.345, 0.958, -0.08], ["O", 0.655, 0.0, 0.958, -0.08]], "relaxed_in": "r²SCAN+U+rVV10 (U = 1.7 eV on Mn)"}, "bulk_crystal": {"cell": {"a": 5.052, "c": 4.369}, "sites": [["Mn", "2c", "1/3", "2/3", 0], ["Rh", "1a", 0, 0, 0], ["O", "6k", 0.3449, 0, 0.2191]], "relaxed_in": "r²SCAN+U+rVV10 (U = 1.7 eV on Mn)", "starting_structure": "a calculated one from the Alexandria database"}}, "values": {"exfoliation_energy_meV_per_Å2": 22.6, "exfoliation_energy_meV_per_atom": 55, "exfoliation_energy_from_a_better_stacking_meV_per_Å2": 23.5, "layer_band_gap_eV": 0.3, "layer_gap_is_direct": false, "layer_least_direct_gap_within_one_spin_eV": 0.44, "layer_valence_top_at": "M", "layer_conduction_bottom_at": "K", "layer_band_gap_hse06_eV": 1.6, "layer_ionisation_energy_eV": 7.78, "layer_electron_affinity_eV": 7.48, "layer_magnetic_order": "ferrimagnetic", "layer_net_moment_μB_per_formula_unit": 5.0, "layer_thickness_between_outermost_nuclei_Å": 1.92, "layer_strain_when_freed_percent": 0.0, "layer_spacing_in_the_crystal_Å": 4.37, "shortest_contact_between_layers_Å": 2.91}, "ground_state": {"method": "r²SCAN+U+rVV10", "program": "dft", "energy_above_hull_meV_per_atom": 161, "magnetic_order": "ferrimagnetic"}, "notes_on_the_results": {"notes": ["By an estimate from runs of rigid layers, the crystal would gain 0.9 meV/Å² by sliding its layers to another stacking.", "Where the edges lie is less sure than the gap, since other valleys may come close.", "In HSE06, by the DFT code, at the same positions and without spin–orbit coupling, the layer's gap is 1.60 eV. The crystal's gap in HSE06 is 1.31 eV.", "Its electrons with a Hubbard U keep the orbitals that they fill in the crystal.", "The remaining notes are on the crystal's structure and ground state.", "The crystal has moments on Rh, which has no U, and in our tests on such compounds so narrow a gap in r²SCAN+U+rVV10 was typically a seventh of HSE06's.", "The ground state leaves out spin–orbit coupling, which is strong on Rh, and can change or remove the moments, and with them the order and any gap."]}, "run_times": {"this_property": ["r²SCAN+U+rVV10 single point, 5 runs (9 atoms, 1,815 k-points, spin-polarised): 9 to 38 s each on 16 vCPUs (AMD EPYC), summing to 1.8 min.", "r²SCAN+U+rVV10 single point, 2 runs (9 atoms, spin-polarised, cell with vacuum): 21 s (36 k-points) and 92 s (121 k-points) on 4 vCPUs (AMD EPYC).", "r²SCAN+U+rVV10 relaxation in a fixed cell, 2 runs (9 atoms, 121 k-points, spin-polarised, cell with vacuum): 24 s (3 steps) and 27 s (4 steps) on 16 vCPUs (AMD EPYC).", "r²SCAN+U+rVV10 single point with band energies, 2 runs (9 atoms, 36 k-points, spin-polarised, cell with vacuum): 19 s (bands at 55 k-points) and 21 s (bands at 34 k-points) on 16 vCPUs (AMD EPYC).", "HSE06 single point with band energies, 2 runs (9 atoms, bands at 2 k-points, spin-polarised): 21 s (80 k-points) and 25 s (32 k-points, cell with vacuum) on 16 vCPUs (AMD EPYC).", "Together these used 73 vCPU-minutes."]}}